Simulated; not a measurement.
{"formula": "Zr3NiPdAuAl3", "space_group": "P-6", "property": "optical response and colour of a metal", "method": {"name": "r²SCAN", "program": "dft", "known_error": "In our tests on 21 metals, its reflectance near 633 nm missed the measured one by 4 percentage points in the median, but by 19 to 28 in copper, TiN and AuAl₂, and in an earlier test by 38 in VN."}, "notes": ["The spectrum is that of independent particles, without local fields or spin–orbit coupling. The free electrons' damping isn't calculated, but taken as 0.1 eV. The transitions between bands are smeared by 0.1 eV, and their lifetimes, which would smooth peaks and dips, are left out.", "A reflectance is a flat surface's at normal incidence, and the colour is that of its mirror reflection in daylight. They and ε are means over polarisations. The film is free-standing and has that mean ε, and the sunlight is AM1.5G. The sphere is far smaller than the wavelength, and a value for a range is a mean over photon energy. The dip is the lowest clear local minimum from 390 to 750 nm, and its place is only rough.", "The lowest plasmon is taken as the first energy at which ε₁ rises through zero with an ε₂ under 2, or under 5 if that zero is sharp. The strongest peak of energy loss can lie far higher. Over 8 eV ε₁ often grazes zero, so the plasmon can be many eV wide, and another zero could have counted. Its energy hasn't been tested against measurement."], "values": {"unscreened_plasma_energy_of_free_electrons_eV": 2.55, "least_unscreened_plasma_energy_over_polarisations_eV": 1.68, "polarisation_of_plasmon_and_onset": "along c", "lowest_plasmon_eV": 15.7, "interband_onset_eV": null, "reflectance_percent": {"450 nm": 51, "550 nm": 53, "633 nm": 54, "650 nm": 55}, "permittivity_at_633_nm": {"ε1": 0.64, "ε2": 22}, "dip_in_reflectance": {"wavelength_nm": 400, "reflectance_percent": 46}, "interband_ε2": {"0.5 eV": 58, "0.75 eV": 49, "1 eV": 45, "1.25 eV": 40, "1.5 eV": 25, "2 eV": 21, "3 eV": 13, "5 eV": 9.1}, "colour_CIELAB": {"L*": 78, "a*": -1, "b*": 2, "C*": 3}, "sunlight_absorbed_by_an_opaque_piece_percent": 42, "daylight_through_a_10_nm_film_percent": 22, "width_of_hyperbolic_range_eV": 0.0, "absorption_of_a_small_sphere_in_water_um2_per_um3": {"400 to 700 nm": 15, "700 to 1350 nm": 4.7}, "mean_interband_ε2_from_800_to_2500_nm": 43}, "structure": {"cell": {"a": 6.764, "c": 3.947}, "sites": [["Zr", "3j", 0.0062, 0.4039, 0], ["Ni", "1a", 0, 0, 0], ["Pd", "1d", "1/3", "2/3", 0.5], ["Au", "1f", "2/3", "1/3", 0.5], ["Al", "3k", 0.2359, 0.2379, 0.5]], "relaxed_in": "r²SCAN", "starting_structure": "a calculated one from the Open Quantum Materials Database"}, "ground_state": {"method": "r²SCAN", "program": "dft", "energy_above_hull_meV_per_atom": 16, "magnetic_order": "none"}, "notes_on_the_results": {"notes": ["The free electrons' plasma energy is 2.55 eV (1.7 across c and 3.7 along c). The plasmon is given for light polarised along c, where the crystal conducts best. That polarisation's ε₁ first rises through zero at 0.76 eV, but with an ε₂ of 38 that is too damped to count as a plasmon. The lowest zero that is sharp, or has little loss, is the plasmon at 15.70 eV.", "Up to 8 eV, the mean ε₂ of the transitions between bands has a local peak of 13 at 4.4 eV. For light polarised along c, the ε₂ of the transitions between bands is already over 1 at 0.3 eV, the lowest energy that is looked at, so no onset is given. A clear window, in which it stays under 1 just above the plasmon, is looked for only where the plasmon lies under 5 eV.", "At 633 nm, depending on the polarisation, it reflects 55% across c and 53% along c, a contrast of 3 points by the unrounded values.", "Between 0.5 and 5 eV, a small sphere of it in water absorbs with its most prominent peak at 3.84 eV, where its cross-section for each volume is 45 μm² per μm³ and ε is −1.2 + 7.3i for the polarisation that absorbs most. The sphere's plasmon needs ε₁ near −3.5 and a small ε₂.", "From 0.3 eV, the lowest energy that is looked at, to 0.75 eV, ε₁ is negative for one polarisation and positive for another, and that is the widest of several such stretches. But to count as hyperbolic it has to be larger in size than ε₂ in both, and no such range is 0.05 eV wide. Within that stretch it comes nearest at 0.35 eV, where ε is 41 + 62i across c and −55 + 85i along c."]}, "run_times": {"this_property": ["r²SCAN single point with independent-particle optics (9 atoms, 539 k-points, 123 bands, k·p interpolation between the k-points): 74 s on 4 vCPUs (AMD EPYC)."]}}